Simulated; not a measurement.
{"formula": "Ti6AgIn5", "space_group": "Cmmm", "property": "a calculation that gave no result", "of": {"calculation": "magnetocrystalline anisotropy", "settings": {"functional": "r2SCAN", "self-consistent": false}}, "method": {"name": "magnetocrystalline anisotropy, for the crystal as relaxed in r²SCAN", "program": "dft"}, "notes": ["The remaining notes are on the crystal's structure and ground state.", "r²SCAN can give a metal moments that are too large, or that the real one lacks, and can choose the wrong order."], "structure": {"cell": {"a": 4.185, "b": 12.563, "c": 8.664}, "sites": [["Ti", "4k", 0, 0, 0.2484], ["Ti", "8n", 0, 0.3343, 0.246], ["Ag", "2b", 0.5, 0, 0], ["In", "2c", 0.5, 0, 0.5], ["In", "4i", 0, 0.1603, 0], ["In", "4j", 0, 0.1669, 0.5]], "relaxed_in": "r²SCAN", "starting_structure": "a calculated one from the Alexandria database"}, "ground_state": {"method": "r²SCAN", "program": "dft", "energy_above_hull_meV_per_atom": 0, "magnetic_order": "antiferromagnetic"}, "notes_on_the_results": {"notes": ["The anisotropy is not settled, since the spins' response to spin–orbit coupling could not be solved."]}, "run_times": {"this_calculation": ["r²SCAN single point with force-theorem magnetic anisotropy, stopped by an error (12 atoms, 162 k-points, spin-polarised): 79 s on 16 vCPUs (AMD EPYC)."]}}